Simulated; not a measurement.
{"formula": "Ga2Se2S", "space_group": "Imm2", "property": "phonon spectrum", "method": {"name": "harmonic phonons by finite displacements in r²SCAN+rVV10", "program": "The DFT code for the forces and phonopy 4.13 for the dynamical matrices, with our own scripts for the force constants, their interpolation and the sums", "known_error": "In our tests of r²SCAN on insulators without moments, the highest optical frequency at Γ, without any longitudinal shift, was typically 1.3% from the measured one (91 crystals) and the entropy at 298 K 1.2% (62), with nine in ten within about 6 and 4%, but one soft polar mode was 30% too low. Those tests had phonopy's usual interpolation, and not this one, which hasn't been tested against measurement. It's least sure for the softest sound waves, which it can make too stiff or too soft, and so for the displacements, above all in layers, chains or molecules."}, "notes": ["The force constants are from frozen waves at 5 distinct wavevectors, on a superlattice that is at least 7 Å across.", "The LO–TO splitting is from Born charges and ε∞ found by perturbation theory with r²SCAN.", "The optical frequencies at Γ are without the shift of the longitudinal modes.", "On a superlattice under 10 Å across the displacements may be off by 5% or more, since it has few of the long waves on which they rest.", "The sums over the modes are given whether or not the crystal survives to each temperature, and leave out anharmonicity and thermal expansion.", "An instability between the calculated wavevectors could be missed, as could a weak one to a uniform strain.", "The Debye temperature is that of a Debye spectrum with the same mean frequency, and can lie far from the usual one, which rests on the sound waves.", "Wavevectors q are in the reciprocal axes of the conventional cell. After ≡ comes the shortest equivalent one.", "The remaining notes are on the crystal's structure and ground state.", "The gap in r²SCAN+rVV10 is typically 20 to 30% too narrow, by our tests."], "values": {"has_imaginary_modes": false, "highest_frequency_cm-1": 424, "optical_frequencies_at_gamma_cm-1": [83, 87, 116, 134, 168, 210, 212, 224, 240, 244, 370, 390], "highest_longitudinal_frequency_at_gamma_cm-1": 424, "frequencies_at_zone_boundary_cm-1": {"q = (0, 0, 1) ≡ (0, 1, 0)": [34, 47, 74, 85, 90, 102, 111, 165, 212, 213, 227, 236, 265, 375, 421], "q = (0, 1/2, 1/2)": [51, 58, 61, 73, 85, 96, 123, 189, 211, 213, 215, 251, 259, 378, 397], "q = (1/2, 0, 1/2)": [58, 69, 85, 114, 119, 125, 154, 203, 208, 224, 227, 235, 245, 364, 389], "q = (1/2, 1/2, 0)": [74, 86, 92, 102, 105, 125, 144, 202, 204, 223, 226, 249, 252, 366, 386]}, "dispersion_cm-1": {"(ζ, 0, 0)": {"ζ = 0": [0, 0, 0, 83, 97, 116, 134, 168, 212, 224, 240, 244, 260, 370, 390], "ζ = 1/4*": [41, 54, 78, 104, 116, 116, 142, 174, 216, 219, 236, 238, 260, 367, 387], "ζ = 1/2*": [71, 87, 93, 101, 103, 126, 150, 203, 203, 224, 225, 247, 254, 365, 386], "ζ = 3/4*": [50, 83, 85, 92, 99, 121, 123, 173, 217, 219, 227, 242, 255, 370, 403], "ζ = 1": [34, 47, 74, 85, 90, 102, 111, 165, 212, 213, 227, 236, 265, 375, 421]}, "(0, ζ, 0)": {"ζ = 0": [0, 0, 0, 83, 87, 116, 134, 168, 210, 212, 227, 244, 251, 370, 424], "ζ = 1/4*": [13, 21, 31, 81, 87, 113, 131, 168, 211, 212, 227, 243, 253, 370, 424], "ζ = 1/2*": [24, 37, 59, 78, 86, 108, 124, 167, 211, 213, 226, 242, 258, 373, 423], "ζ = 3/4*": [31, 45, 75, 80, 85, 105, 114, 166, 211, 213, 226, 238, 263, 374, 422], "ζ = 1": [34, 47, 74, 85, 90, 102, 111, 165, 212, 213, 227, 236, 265, 375, 421]}, "(0, 0, ζ)": {"ζ = 0": [0, 0, 0, 83, 87, 116, 138, 169, 210, 212, 224, 240, 270, 380, 390], "ζ = 1/4*": [34, 37, 45, 79, 85, 106, 128, 183, 211, 212, 217, 246, 267, 379, 391], "ζ = 1/2*": [58, 58, 62, 65, 84, 88, 127, 203, 203, 211, 213, 250, 262, 379, 395], "ζ = 3/4*": [42, 53, 70, 81, 85, 86, 126, 182, 212, 213, 221, 242, 261, 377, 410], "ζ = 1": [34, 47, 74, 85, 90, 102, 111, 165, 212, 213, 227, 236, 265, 375, 421]}}, "density_of_states": {"bin_width_cm-1": 25, "percent_of_modes": [0, 4, 11, 12, 12, 7, 2, 5, 16, 13, 5, 0, 0, 0, 6, 6, 1]}, "mean_frequency_cm-1": 183, "mean_frequency_by_element_cm-1": {"Ga": 178, "Se": 158, "S": 244}, "debye_temperature_of_the_mean_frequency_K": 351, "widest_gap_cm-1": 94, "branch_groups": [{"branches": 7, "range_cm-1": [0, 154], "kinetic_energy_percent": {"Se": 41, "Ga": 40, "S": 19}}, {"branches": 6, "range_cm-1": [165, 270], "kinetic_energy_percent": {"Se": 52, "Ga": 44}}, {"branches": 2, "range_cm-1": [364, 424], "kinetic_energy_percent": {"S": 69, "Ga": 30}}], "zero_point_energy_meV_per_atom": 34.1, "vibrational_free_energy_meV_per_atom": {"50 K": 33, "100 K": 29, "200 K": 10, "298 K": -20, "600 K": -153, "1000 K": -389}, "vibrational_entropy_J_per_K_mol_atoms": {"50 K": 4.2, "100 K": 11.9, "200 K": 24.6, "298 K": 33.4, "600 K": 50.1, "1000 K": 62.7}, "isochoric_heat_capacity_J_per_K_mol_atoms": {"50 K": 7.5, "100 K": 14.9, "200 K": 21.1, "298 K": 23.0, "600 K": 24.4, "1000 K": 24.8}, "isochoric_specific_heat_at_298_K_J_per_g_K": 0.349, "mean_on_site_force_constant_N_per_m": {"Ga": 170, "Se": 139, "S": 146}, "rms_displacement_along_one_axis_at_298_K_Å": {"Ga": 0.106, "Se": 0.102, "S": 0.118}, "rms_displacement_along_one_axis_at_0_K_Å": {"Ga": 0.045, "Se": 0.043, "S": 0.057}, "rms_displacement_by_axis_at_298_K_Å": {"Ga": {"a": 0.106, "b": 0.1, "c": 0.112}, "Se": {"a": 0.098, "b": 0.099, "c": 0.108}, "S": {"a": 0.145, "b": 0.104, "c": 0.1}}}, "structure": {"cell": {"a": 3.814, "b": 11.338, "c": 5.476}, "sites": [["Ga", "4d", 0, 0.1564, 0], ["Se", "4d", 0, 0.3428, 0.2193], ["S", "2a", 0, 0, 0.2414]], "relaxed_in": "r²SCAN+rVV10", "starting_structure": "a calculated one, made by putting other elements into a structure from the Materials Project or the Crystallography Open Database and relaxing it with the learned potential PET-OMat"}, "ground_state": {"method": "r²SCAN+rVV10", "program": "dft", "energy_above_hull_meV_per_atom": 7, "magnetic_order": "none"}, "notes_on_the_results": {"notes": ["For the interpolation, each force constant, apart from the dipoles' part, which is summed by Ewald's method, is shared among its pair's periodic images, with weights that fall as the seventh power of their distance, and the shares are then adjusted to meet Born and Huang's conditions of rotational invariance and zero stress. That leaves the modes at the superlattice's own wavevectors as they were calculated.", "The zone's boundary is listed only where a wave doubles the cell. The softest mode there has 53% of its kinetic energy on Se and 47% on Ga, and moves the atoms mostly along a.", "The dispersion's lines are in the reciprocal axes of the conventional cell, and run from Γ up to the wave that doubles the primitive cell. A point with * is interpolated, which is least sure for the lowest branches, and can make a real mode imaginary, or an imaginary one real. At ζ = 0 the longitudinal modes have their shift for that direction. On a superlattice under 10 Å across, a low mode with * can be off by half or more, as one was in our test of HfVGe."]}, "run_times": {"this_property": ["r²SCAN+rVV10 single point, 11 runs (5 atoms, 192 k-points): 16 to 26 s each on 4 vCPUs (Intel Xeon), summing to 3.9 min.", "r²SCAN+rVV10 single point, 31 runs (10 atoms, 96 k-points): 9 to 21 s each on 16 vCPUs (Intel Xeon), summing to 7.0 min.", "r²SCAN DFPT permittivity and Born charges with their ground state (5 atoms, 128 k-points, 432-point k-mesh for the density and further k-points of its own for the field's response): 81 s on 4 vCPUs (Intel Xeon Platinum 8488C).", "phonopy, phonon spectrum and thermal properties from given force constants (5 atoms): 2 s on 4 vCPUs (AMD EPYC).", "phonopy, phonon spectrum and thermal properties from given force constants (5 atoms): 8 s on 1 vCPU (Intel Xeon).", "phonopy, phonon density of states from given force constants (5 atoms): 4 s on 1 vCPU (Intel Xeon).", "phonopy, phonon dispersion from given force constants (5 atoms): 1 s on 1 vCPU (Intel Xeon).", "Together these used 2.2 vCPU-hours."]}}